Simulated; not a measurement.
{"material": "amorphous Hf₀.₉La₀.₁O₁.₆₇N₀.₁₉ on GaN", "family": "amorphous insulators on GaN and silicon carbide", "design": {"channel": "GaN", "host": "Hf", "guest": "La", "share": 0.1, "nitrogen": 0.1}, "what": "one cell of amorphous Hf₀.₉La₀.₁O₁.₆₇N₀.₁₉", "formula": "Hf32La3N7O58", "method": "Quenched from the melt with the learned potential PET-MAD, which also gave the vibrations, and relaxed with its cell in r²SCAN (our DFT code). The gap with vibrations is from one snapshot, so its difference from the gap at rest is noisy. A gap is at Γ. It passes over one filled level for every 20 anions, and up to as many empty ones that are spread over fewer than ten atoms. The optical permittivity is from r²SCAN in VASP.", "check_against_measurements": {"summary": "Barriers for holes were compared with 18 photoemission values from three groups, mostly of simple oxides on GaN. A change of insulator within one group's values was 0.63 eV off, against 1.03 eV for predicting no change, but among the metal oxides alone it was hardly better than predicting no change. Barriers for electrons failed the same check (1.6 eV off, no better than no change), and oxynitrides, the interface's own dipole and the other properties are unchecked.", "properties": {"barrier for holes": {"bar": "missed, with an error in a change of 0.63 eV, where 0.5 was allowed and predicting no change gives 1.03", "least_change_taken_as_resolved": "0.65 eV"}}, "failed": {"barrier for electrons": "an error in a change of 1.63 eV, against a bar of 0.50 and 1.60 for predicting no change"}}, "known_limit": "Against 12 measured cases on GaN and SiC, ten of this method's conduction edges were within about 0.8 eV, as often high as low. MgO's was about 3 eV too low, and that of an oxide of Al and Ti 1.5 eV too high. So a change in the barrier for electrons between insulators was no better than predicting none.", "caveats": ["By our own rule, a cell is partly crystallised if its cations' strongest Bragg peak is over half a perfect crystal's. Glassy ones have 0.15 to 0.4 of it, and some lie between.", "The hybrid's gaps of these glasses can miss those of real films by about 2 eV either way. Silica's is 9.9 eV against a measured 8.9 (Afanas'ev and Stesmans, 2000), and MgO's barriers on GaN are 2.3 eV for holes and 0.1 for electrons, against a measured 1.2 and 2.8 (Supardan and colleagues, 2019)."], "quench_ps": 14.7, "partly_crystallised": false, "density_g_cm3": 8.703, "optical_permittivity_zz": 4.281, "gap_ev": {"r2scan": 3.869, "hse06": 4.754, "dielectric_dependent_pbe0": 5.366, "dielectric_dependent_pbe0_with_vibrations": 4.98}, "cations": {"Hf": {"anions_around": 6.125, "median_bond_angstrom": 2.113}, "La": {"anions_around": 7.333, "median_bond_angstrom": 2.513}}, "largest_force_left_ev_angstrom": 0.055, "structure_from_learned_potential": {"lattice_angstrom": [[11.082, 0.0, 0.0], [0.0, 11.082, 0.0], [0.0, 0.0, 11.082]], "sites_fractional": [["O", 0.5723, 0.0823, 0.3163], ["Hf", 0.3792, 0.0525, 0.7345], ["Hf", 0.0672, 0.7436, 0.9359], ["O", 0.1977, 0.6478, 0.5763], ["Hf", 0.8183, 0.8612, 0.4573], ["N", 0.1548, 0.5682, 0.9519], ["O", 0.0985, 0.4125, 0.4237], ["Hf", 0.1539, 0.9951, 0.3378], ["O", 0.1288, 0.1754, 0.2585], ["La", 0.0517, 0.6488, 0.4009], ["Hf", 0.45, 0.1394, 0.446], ["O", 0.7354, 0.2606, 0.2181], ["O", 0.5034, 0.9709, 0.1153], ["O", 0.7185, 0.7515, 0.5823], ["O", 0.9239, 0.6935, 0.8187], ["Hf", 0.9314, 0.0332, 0.8378], ["O", 0.6858, 0.2331, 0.9942], ["O", 0.7779, 0.0095, 0.5577], ["Hf", 0.4896, 0.9055, 0.2978], ["O", 0.5357, 0.5103, 0.5766], ["O", 0.8741, 0.2409, 0.4397], ["Hf", 0.545, 0.8188, 0.556], ["O", 0.8814, 0.782, 0.3051], ["O", 0.9693, 0.9022, 0.9678], ["O", 0.4588, 0.7043, 0.6775], ["N", 0.583, 0.3667, 0.7597], ["O", 0.6421, 0.8583, 0.3933], ["O", 0.1393, 0.1093, 0.4846], ["O", 0.3416, 0.2747, 0.38], ["Hf", 0.7863, 0.3685, 0.0766], ["Hf", 0.8184, 0.6205, 0.9487], ["Hf", 0.6227, 0.1353, 0.1532], ["O", 0.333, 0.5253, 0.3772], ["O", 0.2302, 0.107, 0.8118], ["O", 0.3346, 0.0589, 0.2887], ["O", 0.5319, 0.1278, 0.817], ["Hf", 0.2021, 0.2872, 0.5221], ["O", 0.5486, 0.9438, 0.6877], ["Hf", 0.2927, 0.2294, 0.2059], ["O", 0.3434, 0.5685, 0.8103], ["O", 0.0415, 0.9461, 0.1988], ["O", 0.3892, 0.5643, 0.1253], ["O", 0.3448, 0.3107, 0.9023], ["Hf", 0.3234, 0.4773, 0.9791], ["Hf", 0.3218, 0.9486, 0.0679], ["O", 0.1179, 0.3706, 0.8302], ["O", 0.296, 0.8925, 0.6851], ["Hf", 0.3402, 0.7711, 0.8201], ["Hf", 0.9396, 0.3284, 0.7761], ["O", 0.5132, 0.7357, 0.2098], ["Hf", 0.179, 0.2252, 0.9259], ["Hf", 0.6851, 0.0853, 0.6901], ["O", 0.2469, 0.1098, 0.0599], ["Hf", 0.8938, 0.8575, 0.1409], ["O", 0.1635, 0.6144, 0.2235], ["N", 0.5203, 0.4767, 0.9587], ["Hf", 0.0711, 0.5163, 0.1055], ["La", 0.9231, 0.1581, 0.2521], ["O", 0.4429, 0.9605, 0.4738], ["N", 0.9572, 0.6689, 0.0704], ["O", 0.9506, 0.378, 0.148], ["O", 0.4685, 0.2291, 0.1147], ["Hf", 0.3642, 0.5791, 0.538], ["Hf", 0.9414, 0.3911, 0.5061], ["O", 0.8609, 0.438, 0.9176], ["O", 0.8049, 0.4191, 0.6458], ["Hf", 0.1644, 0.5308, 0.7416], ["O", 0.7172, 0.5294, 0.099], ["Hf", 0.8448, 0.6296, 0.6506], ["Hf", 0.639, 0.3665, 0.5977], ["O", 0.9975, 0.5142, 0.6769], ["Hf", 0.5612, 0.627, 0.071], ["Hf", 0.124, 0.8436, 0.6225], ["Hf", 0.3418, 0.6646, 0.2663], ["O", 0.9949, 0.1908, 0.9166], ["N", 0.8421, 0.176, 0.7258], ["O", 0.2137, 0.3642, 0.0922], ["O", 0.3504, 0.1708, 0.5982], ["Hf", 0.9576, 0.1092, 0.565], ["O", 0.1583, 0.7288, 0.773], ["N", 0.0391, 0.2778, 0.6207], ["Hf", 0.5378, 0.5497, 0.7841], ["O", 0.1553, 0.8482, 0.4434], ["N", 0.0222, 0.9805, 0.6921], ["O", 0.7083, 0.6136, 0.7898], ["O", 0.8741, 0.5599, 0.4727], ["Hf", 0.5275, 0.2894, 0.915], ["O", 0.3066, 0.8485, 0.2265], ["O", 0.774, 0.0043, 0.1372], ["O", 0.271, 0.4293, 0.6218], ["O", 0.4969, 0.7167, 0.9212], ["O", 0.7621, 0.9713, 0.8178], ["O", 0.9491, 0.9999, 0.4087], ["O", 0.2339, 0.8141, 0.9808], ["La", 0.6109, 0.9052, 0.9301], ["O", 0.3999, 0.9356, 0.8954], ["O", 0.5951, 0.1956, 0.5507], ["O", 0.7155, 0.7511, 0.0297], ["O", 0.4243, 0.7322, 0.4333], ["O", 0.9535, 0.7642, 0.5663]]}, "structure_after_r2scan": {"lattice_angstrom": [[10.959, 0.24, -0.047], [0.24, 11.0, -0.004], [-0.047, -0.004, 11.329]], "sites_fractional": [["O", 0.5766, 0.0823, 0.317], ["Hf", 0.3775, 0.051, 0.7337], ["Hf", 0.0649, 0.7452, 0.9309], ["O", 0.2026, 0.6513, 0.5807], ["Hf", 0.8213, 0.8583, 0.4542], ["N", 0.1534, 0.5673, 0.9535], ["O", 0.093, 0.4058, 0.4244], ["Hf", 0.1633, 0.9906, 0.3357], ["O", 0.1293, 0.1737, 0.2591], ["La", 0.062, 0.6389, 0.4085], ["Hf", 0.4529, 0.1383, 0.4462], ["O", 0.7342, 0.2655, 0.2134], ["O", 0.502, 0.9706, 0.1135], ["O", 0.7184, 0.7523, 0.5802], ["O", 0.9217, 0.6941, 0.8187], ["Hf", 0.9322, 0.0358, 0.837], ["O", 0.6866, 0.2241, 0.9966], ["O", 0.7793, 0.0041, 0.5603], ["Hf", 0.4936, 0.907, 0.2946], ["O", 0.5383, 0.4994, 0.5741], ["O", 0.8583, 0.2492, 0.4492], ["Hf", 0.5425, 0.8137, 0.5529], ["O", 0.8931, 0.7825, 0.3052], ["O", 0.9723, 0.9093, 0.9696], ["O", 0.4573, 0.6995, 0.6742], ["N", 0.5899, 0.3635, 0.7619], ["O", 0.6437, 0.8532, 0.392], ["O", 0.1355, 0.1068, 0.4812], ["O", 0.3394, 0.2756, 0.3826], ["Hf", 0.7877, 0.3661, 0.071], ["Hf", 0.8164, 0.621, 0.9457], ["Hf", 0.6237, 0.1374, 0.1571], ["O", 0.3096, 0.5359, 0.3784], ["O", 0.2305, 0.1136, 0.814], ["O", 0.3402, 0.0605, 0.2941], ["O", 0.5299, 0.124, 0.8149], ["Hf", 0.1997, 0.2811, 0.5262], ["O", 0.5464, 0.9399, 0.6843], ["Hf", 0.2919, 0.231, 0.2104], ["O", 0.3443, 0.5675, 0.8141], ["O", 0.0462, 0.95, 0.201], ["O", 0.3903, 0.5649, 0.1285], ["O", 0.3466, 0.3118, 0.907], ["Hf", 0.3263, 0.4786, 0.984], ["Hf", 0.3207, 0.9458, 0.0624], ["O", 0.1163, 0.3718, 0.8271], ["O", 0.2953, 0.8935, 0.6844], ["Hf", 0.3388, 0.7707, 0.8182], ["Hf", 0.9383, 0.3275, 0.7748], ["O", 0.5098, 0.7359, 0.2089], ["Hf", 0.1796, 0.2299, 0.9295], ["Hf", 0.6843, 0.0786, 0.6892], ["O", 0.2485, 0.1108, 0.0617], ["Hf", 0.9043, 0.8599, 0.1456], ["O", 0.1568, 0.6254, 0.2195], ["N", 0.5247, 0.4743, 0.9584], ["Hf", 0.0697, 0.5215, 0.1055], ["La", 0.922, 0.1617, 0.2648], ["O", 0.444, 0.9574, 0.4685], ["N", 0.9535, 0.6758, 0.0635], ["O", 0.9513, 0.3803, 0.1425], ["O", 0.4644, 0.2313, 0.123], ["Hf", 0.3658, 0.576, 0.5342], ["Hf", 0.937, 0.395, 0.5093], ["O", 0.8575, 0.4365, 0.9149], ["O", 0.809, 0.428, 0.6523], ["Hf", 0.1683, 0.528, 0.7416], ["O", 0.7211, 0.5301, 0.0977], ["Hf", 0.8455, 0.6337, 0.6534], ["Hf", 0.6482, 0.3582, 0.6034], ["O", 0.0053, 0.521, 0.6667], ["Hf", 0.5605, 0.6277, 0.0697], ["Hf", 0.1261, 0.8417, 0.6192], ["Hf", 0.3386, 0.6688, 0.2649], ["O", 0.9955, 0.1936, 0.911], ["N", 0.8361, 0.1781, 0.723], ["O", 0.2149, 0.3678, 0.0952], ["O", 0.3477, 0.1642, 0.5954], ["Hf", 0.955, 0.1074, 0.5659], ["O", 0.1574, 0.7303, 0.7725], ["N", 0.0368, 0.2756, 0.6213], ["Hf", 0.5387, 0.5476, 0.7851], ["O", 0.1586, 0.8453, 0.4424], ["N", 0.0231, 0.9813, 0.6934], ["O", 0.7059, 0.6177, 0.7894], ["O", 0.8723, 0.5659, 0.4745], ["Hf", 0.5323, 0.2865, 0.9106], ["O", 0.3012, 0.8552, 0.2262], ["O", 0.7761, 0.0036, 0.1453], ["O", 0.2724, 0.4268, 0.62], ["O", 0.494, 0.7153, 0.9192], ["O", 0.7645, 0.9705, 0.8185], ["O", 0.943, 0.0016, 0.4095], ["O", 0.2341, 0.8123, 0.977], ["La", 0.6097, 0.907, 0.9267], ["O", 0.3961, 0.9363, 0.893], ["O", 0.5927, 0.193, 0.5546], ["O", 0.7051, 0.748, 0.025], ["O", 0.4287, 0.7232, 0.4317], ["O", 0.9556, 0.7664, 0.5662]]}, "run_times": ["r²SCAN and HSE06 on the channel's crystal in our DFT code (4 atoms): 11 s on 16 vCPUs (Intel Xeon).", "melt, quench and vibrations of the glass with PET-MAD, 6 runs (100 atoms): 1,601 to 2,308 s each on 4 vCPUs (AMD EPYC).", "r²SCAN relaxation of the glass in our DFT code, 6 runs (100 atoms): 247 to 992 s each on 16 vCPUs (Intel Xeon).", "levels of the glass in our DFT code, once with HSE06 and twice with dielectric-dependent PBE0, 6 runs (100 atoms): 444 to 2,434 s each on 16 vCPUs (AMD EPYC, Intel Xeon).", "melt and quench of the insulator on the channel with PET-MAD, 10 runs (282 atoms): 756 to 1,665 s each on 16 vCPUs (AMD EPYC, Intel Xeon).", "r²SCAN relaxation of the stack in our DFT code, 10 runs (372 atoms): 411 to 921 s each on 16 vCPUs (AMD EPYC, Intel Xeon)."]}